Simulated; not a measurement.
{"formula": "Zn2Sn2AsP3", "space_group": "C2", "property": "spin–orbit splittings at the band edges", "method": {"name": "r²SCAN with spin–orbit coupling", "program": "dft", "known_error": "In our tests on 11 semiconductors with no atom heavier than tellurium, r²SCAN's split-off energies were typically 5% under the measured ones (in Carrier and Wei, arXiv:cond-mat/0403409), while its gaps are usually too narrow, and its spin splittings have had only one test against measurement (Sakano et al., arXiv:1205.3005)."}, "notes": ["The bands, and so the gap, were made self-consistent with spin–orbit coupling, with no atom moved."], "structure": {"cell": {"a": 12.779, "b": 5.695, "c": 5.709, "beta": 116.54}, "sites": [["Zn", "4c", 0.1292, 0, 0.8696], ["Sn", "4c", 0.1258, 0.5119, 0.3793], ["As", "2a", 0, 0.2292, 0], ["P", "2b", 0, 0.7795, 0.5], ["P", "4c", 0.2501, 0.258, 0.7694]], "relaxed_in": "r²SCAN", "starting_structure": "a calculated one from the Open Quantum Materials Database"}, "values": {"r²SCAN_gap_without_the_coupling_eV": 1.0, "r²SCAN_gap_with_the_coupling_eV": 0.96, "valence_top_at": "Γ", "conduction_bottom_at": "Γ", "valence_split_off_energy_eV": 0.14, "valence_spin_splitting_meV": 5, "valence_spin_splitting_coefficient_α_eV_Å": 0.48, "conduction_spin_splitting_meV": 1, "conduction_spin_splitting_coefficient_α_eV_Å": 0.21}, "ground_state": {"method": "r²SCAN", "program": "dft", "energy_above_hull_meV_per_atom": 3, "magnetic_order": "none"}, "notes_on_the_results": {"notes": ["Without the coupling, the valence edge at Γ has three levels within 51 meV. With it, the second pair of levels there lies 38 meV lower than the first, and the third 160 meV lower. That fits one threefold level which the crystal field has split, with a split-off energy of 137 meV, though the levels' orbitals weren't examined.", "Without the coupling, the conduction edge isn't a threefold level that lies clear of the other bands, so it gets no split-off energy.", "Spins at the valence edge: the band's two branches lie 4.6 meV apart. The edge lies 0.006 Å⁻¹ from Γ, where time reversal makes them meet, and 1.3 meV higher than the band there. Near Γ they part by 2αk, with a linear coefficient α of 0.48 eV Å along [1 0 −2], 0.13 roughly along [1 0 2], and next to nothing at right angles to both. The spins keep mostly to one axis, roughly along [1 0 3]. Their component along it makes up 98% of their squared length, with each direction of k weighted by its splitting squared. But the spin–orbit field that splits the branches keeps less to one axis than the spins do, since they follow it more fully along some axes than along others. The field's share, which is the largest α² over the sum of α² along α's three principal axes, is 93%, and counts as the overall share.", "Spins at the conduction edge: the band's two branches lie within 1 meV of each other. Near Γ they part by 2αk, with a linear coefficient α of 0.21 eV Å along [2 0 −3], 0.16 roughly along [1 0 3], and next to nothing at right angles to both. The spins circle round the point at right angles to k, in Rashba's pattern. Their component along any one axis makes up at most 64% of their squared length, with each direction of k weighted by its splitting squared.", "The remaining notes are on the crystal's structure and ground state.", "At its size, the gap in r²SCAN is typically 20 to 40% too narrow, by our tests, and can be under half the real one."]}, "run_times": {"this_property": ["r²SCAN+SOC single point with band energies (8 atoms, 75 k-points, with a search for the band edges): 2.0 min on 16 vCPUs (AMD EPYC)."]}}